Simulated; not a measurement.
{"formula": "GaGeO3", "space_group": "P-31m", "property": "infrared spectrum", "method": {"name": "r²SCAN, from the harmonic vibrations at Γ and the Born charges", "program": "dft", "known_error": "In our tests of r²SCAN on 200 measured infrared and Raman lines of 41 crystals, half of the frequencies were within 1.6% and nine in ten within 7%, soft ones worst, but no intensity was compared with a measurement."}, "notes": ["By symmetry, the optical modes are 3A1g + 5Eg, seen in Raman spectra alone; 3A2u + 4Eu, seen in infrared spectra alone; and A1u + 2A2g, seen in neither.", "Only a few kinds of bond are examined in naming a mode's motion, so it may also stretch others.", "The lines are at their harmonic, transverse frequencies. Stability away from Γ wasn't calculated. Intensities are areas, averaged over directions and for a mole of the formula as it's written. A relative one has the largest as 100, and is null where symmetry forbids the line. Brackets give the direction of the field that is absorbed. Only the main shares of the kinetic energy are given.", "The remaining notes are on the crystal's structure and ground state.", "The gap in r²SCAN is typically 20 to 30% too narrow, by our tests."], "structure": {"cell": {"a": 4.956, "c": 5.845}, "sites": [["Ga", "2c", "1/3", "2/3", 0], ["Ge", "2e", 0, 0, 0.2933], ["O", "6k", 0.3378, 0, 0.1868]], "relaxed_in": "r²SCAN", "starting_structure": "a calculated one from the Alexandria database"}, "values": {"infrared_active_lines": 7, "strongest_line_cm-1": 639, "its_intensity_km_per_mol": 1232, "total_intensity_km_per_mol": 3574, "highest_polar_longitudinal_frequency_cm-1": 785, "lines": [{"frequency_cm-1": 144, "symmetry": "A2g", "relative_intensity": null, "raman_active": false, "kinetic_energy": "Ga 96%"}, {"frequency_cm-1": 183, "symmetry": "Eg", "relative_intensity": null, "raman_active": true, "kinetic_energy": "Ge 67%, O 32%"}, {"frequency_cm-1": 208, "symmetry": "A2u (∥ c)", "relative_intensity": 18, "raman_active": false, "kinetic_energy": "Ge 55%, O 33%"}, {"frequency_cm-1": 247, "symmetry": "Eg", "relative_intensity": null, "raman_active": true, "kinetic_energy": "Ga 56%, O 39%"}, {"frequency_cm-1": 266, "symmetry": "Eu (⊥ c)", "relative_intensity": 17, "raman_active": false, "kinetic_energy": "Ga 58%, Ge 34%"}, {"frequency_cm-1": 320, "symmetry": "Eu (⊥ c)", "relative_intensity": 16, "raman_active": false, "kinetic_energy": "O 90%"}, {"frequency_cm-1": 341, "symmetry": "A1g", "relative_intensity": null, "raman_active": true, "kinetic_energy": "Ge 89%"}, {"frequency_cm-1": 353, "symmetry": "Eg", "relative_intensity": null, "raman_active": true, "kinetic_energy": "O 52%, Ga 41%"}, {"frequency_cm-1": 375, "symmetry": "A2u (∥ c)", "relative_intensity": 27, "raman_active": false, "kinetic_energy": "Ga 50%, O 46%"}, {"frequency_cm-1": 458, "symmetry": "A1g", "relative_intensity": null, "raman_active": true, "kinetic_energy": "O 94%"}, {"frequency_cm-1": 460, "symmetry": "Eg", "relative_intensity": null, "raman_active": true, "kinetic_energy": "O 84%"}, {"frequency_cm-1": 482, "symmetry": "A2g", "relative_intensity": null, "raman_active": false, "kinetic_energy": "O 96%"}, {"frequency_cm-1": 492, "symmetry": "Eu (⊥ c)", "relative_intensity": 66, "raman_active": false, "kinetic_energy": "O 91%"}, {"frequency_cm-1": 548, "symmetry": "A1u", "relative_intensity": null, "raman_active": false, "kinetic_energy": "O 100%"}, {"frequency_cm-1": 639, "symmetry": "Eu (⊥ c)", "relative_intensity": 100, "raman_active": false, "kinetic_energy": "O 86%", "motion": "stretches Ge–O"}, {"frequency_cm-1": 661, "symmetry": "A2u (∥ c)", "relative_intensity": 47, "raman_active": false, "kinetic_energy": "O 96%", "motion": "stretches Ge–O"}, {"frequency_cm-1": 722, "symmetry": "Eg", "relative_intensity": null, "raman_active": true, "kinetic_energy": "O 93%", "motion": "stretches Ge–O"}, {"frequency_cm-1": 797, "symmetry": "A1g", "relative_intensity": null, "raman_active": true, "kinetic_energy": "O 94%", "motion": "stretches Ge–O"}]}, "ground_state": {"method": "r²SCAN", "program": "dft", "energy_above_hull_meV_per_atom": 44, "magnetic_order": "none"}, "notes_on_the_results": {"notes": ["The Born charges, as means over directions and each element's atoms, are 3.34 for Ga, 2.93 for Ge and −2.09 for O. A line's dipole needn't follow from the mean Born charges, since their principal values run from −3.20 to −1.34 for O."]}, "run_times": {"this_property": ["r²SCAN DFPT Γ-point phonons, permittivity and Born charges with their ground state (10 atoms, 81 k-points, further k-points of its own for the field's response): 43 s on 4 vCPUs (AMD EPYC 9R45)."]}}